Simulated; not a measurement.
{"formula": "Mg2ZrTa3N6", "space_group": "C2/m", "property": "optical response and colour of a metal", "method": {"name": "r²SCAN", "program": "dft", "known_error": "In our tests on 21 metals, its reflectance near 633 nm missed the measured one by 4 percentage points in the median, but by 19 to 28 in copper, TiN and AuAl₂, and in an earlier test by 38 in VN."}, "notes": ["The spectrum is that of independent particles, without local fields or spin–orbit coupling. The free electrons' damping isn't calculated, but taken as 0.1 eV. The transitions between bands are smeared by 0.1 eV, and their lifetimes, which would smooth peaks and dips, are left out.", "The lowest plasmon is taken as the first energy at which ε₁ rises through zero with an ε₂ under 2, or under 5 if that zero is sharp. The strongest peak of energy loss can lie far higher. Over 8 eV ε₁ often grazes zero, so the plasmon can be many eV wide, and another zero could have counted. Its energy hasn't been tested against measurement."], "structure": {"cell": {"a": 5.336, "b": 9.266, "c": 5.466, "beta": 108.91}, "sites": [["Mg", "4g", 0, 0.3346, 0], ["Zr", "2a", 0, 0, 0], ["Ta", "2d", 0, 0.5, 0.5], ["Ta", "4h", 0, 0.1792, 0.5], ["N", "4i", 0.2519, 0, 0.7354], ["N", "8j", 0.2474, 0.3295, 0.753]], "relaxed_in": "r²SCAN", "starting_structure": "a calculated one from the Alexandria database"}, "values": {"unscreened_plasma_energy_of_free_electrons_eV": 4.1, "least_unscreened_plasma_energy_over_polarisations_eV": 2.9, "polarisation_of_plasmon_and_onset": "in the direction in which the crystal conducts best", "lowest_plasmon_eV": 22.43, "interband_onset_eV": null, "reflectance_percent": {"450 nm": 46, "550 nm": 55, "633 nm": 56, "650 nm": 56}, "permittivity_at_633_nm": {"ε1": -3.7, "ε2": 14}, "interband_ε2": {"0.5 eV": 11, "0.75 eV": 13, "1 eV": 34, "1.25 eV": 23, "1.5 eV": 19, "2 eV": 13, "3 eV": 6.3, "5 eV": 3.1}, "plasmonic_quality_−ε1/ε2_at_633_nm": 0.27, "colour_CIELAB": {"L*": 79, "a*": -1, "b*": 9, "C*": 9}, "sunlight_absorbed_by_an_opaque_piece_percent": 46, "daylight_through_a_10_nm_film_percent": 36, "width_of_hyperbolic_range_eV": 0.51, "absorption_of_a_small_sphere_in_water_um2_per_um3": {"400 to 700 nm": 27, "700 to 1350 nm": 6.0}, "mean_interband_ε2_from_800_to_2500_nm": 21}, "ground_state": {"method": "r²SCAN", "program": "dft", "energy_above_hull_meV_per_atom": 107, "magnetic_order": "none"}, "notes_on_the_results": {"notes": ["A reflectance is a flat surface's at normal incidence, and the colour is that of its mirror reflection in daylight. They and ε are means over polarisations. The film is free-standing, and the sunlight is AM1.5G. The sphere is far smaller than the wavelength, and a value for a range is a mean over photon energy.", "The crystal is so anisotropic that the film is calculated from the whole tensor of ε, and not from its mean. The film's value is the daylight that passes through flat grains which are much wider than the wavelength, averaged over all their orientations, for unpolarised light that falls face on. A single crystal 10 nm thick would pass 27 to 44%, depending on its orientation. A film whose grains are far smaller than its thickness would pass 35%, by Bruggeman's effective medium. We haven't tested either model of the grains against a measured film, and grains of a size between them can give a value outside both.", "The free electrons' plasma energy is 4.10 eV (4.8 nearly perpendicular to the bc plane, 4.3 along b and 2.9 at 9° from c). The plasmon is given for light polarised in the direction in which the crystal conducts best. That polarisation's ε₁ first rises through zero at 0.75 eV, but with an ε₂ of 21 that is too damped to count as a plasmon. The lowest zero that is sharp, or has little loss, is the plasmon at 22.43 eV.", "Up to 8 eV, the mean ε₂ of the transitions between bands has a local peak of 33 at 1.0 eV. For light polarised in the direction in which the crystal conducts best, the ε₂ of the transitions between bands is already over 1 at 0.3 eV, the lowest energy that is looked at, so no onset is given. A clear window, in which it stays under 1 just above the plasmon, is looked for only where the plasmon lies under 5 eV.", "At 633 nm, by axis, ε is −11 + 27i along b, −9.9 + 8.5i along a and 9.7 + 6.3i perpendicular to the ab plane. Depending on the polarisation, the reflectance runs from 32 to 70%, a contrast of 38 points.", "Between 0.5 and 5 eV, a small sphere of it in water absorbs with its most prominent peak at 3.04 eV, where its cross-section for each volume is 50 μm² per μm³ and ε is −2.0 + 4.0i for the polarisation that absorbs most. The sphere's plasmon needs ε₁ near −3.5 and a small ε₂.", "From 1.66 eV to 2.17 eV the crystal is hyperbolic: ε₁ is negative for one polarisation and positive for another, and in both larger in size than ε₂. The loss matters least at 1.80 eV, where ε is −13 + 11i along a and 7.8 + 5.8i perpendicular to the ab plane. Its lower end is set by the positive ε₁, and just beyond it ε is 6.2 + 6.2i nearly perpendicular to the ab plane. Its upper end is set by the negative ε₁, and just beyond it ε is −6.1 + 6.1i at 4° from a. The next widest such range is from 0.61 to 0.86 eV."]}, "run_times": {"this_property": ["r²SCAN single point with independent-particle optics (12 atoms, 8×8×8 k-mesh, 114 bands, k·p interpolation between the k-points): 74 s on 16 vCPUs (Intel Xeon)."]}}